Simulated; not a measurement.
{"formula": "Mg2InSbN4", "space_group": "Pmn2_1", "property": "point defect", "of": {"defect": "In vacancy"}, "method": {"name": "r²SCAN supercell at one k-point, searched from several starting structures in PBEsol, corrected for its size, and set against HSE06's band edges", "program": "VASP 6.6.1, with our DFT code for the band edges and the permittivity, and pydefect 0.10.1 for the correction", "known_error": "This sort of defect wasn't checked systematically, but donors' levels deeper than 0.1 eV were 0.4 eV from measured ones on average, and anion vacancies' 0.6 eV; formation energies were 0.5 eV off for Schottky and Frenkel pairs, nearly all in halides, and a like calculation of neutral oxygen vacancies was 0.8 eV off."}, "notes": ["Charges from +3 to −3 were calculated, in a supercell of 64 atoms whose images lie 10.6 Å apart. There, at one mean-value k-point, away from Γ, VASP relaxed 49 defect structures with PBEsol, and then, with r²SCAN, the best at each charge that the defect held. A relaxation stops, often at its first step in the second functional, once it is predicted to gain under 4 meV more in the first or 8 meV in the second, and that gain is counted. One that runs out of steps may have up to 50 meV left. The size correction (after Kumagai and Oba) uses a static permittivity of 8.4 to 10.4 by axis.", "The remaining notes are on the crystal's structure and ground state.", "The gap in r²SCAN is typically 20 to 30% too narrow, by our tests."], "caution": "Some of these results are doubtful; see the notes after them.", "values": {"host_band_gap_eV": 2.24, "stable_charges": null, "transition_levels": [{"charges": "+3/+2", "above_valence_band_eV": 0.29, "below_conduction_band_eV": 1.95}, {"charges": "+2/+1", "above_valence_band_eV": 0.78, "below_conduction_band_eV": 1.46}, {"charges": "+1/0", "above_valence_band_eV": null, "below_conduction_band_eV": null}, {"charges": "0/-1", "above_valence_band_eV": null, "below_conduction_band_eV": null}], "formation_energy_with_fermi_level_at_valence_band_top_eV": {"+3": 2.33, "+2": 2.62, "+1": 3.4, "0": null, "-1": 6.61, "-2": 9.64, "-3": 11.95}, "formation_energy_with_fermi_level_in_mid_gap_eV": null, "growth_for_these_energies": {"chemical_potentials_from_elements_at_0_K_eV": {"In": -0.39}, "in_equilibrium_with": ["solid InSb from the Materials Project", "solid Mg₃N₂ from the Materials Project", "solid Mg₂SbN₃ from the Materials Project"]}, "opposite_growth": {"chemical_potentials_from_elements_at_0_K_eV": {"In": -0.2}, "in_equilibrium_with": ["solid InN from the Materials Project"], "adds_to_formation_energy_eV": 0.19}, "unpaired_electrons": {"+3": 0, "+2": 1, "+1": 0, "0": 1, "-1": 0}}, "structure": {"cell": {"a": 6.831, "b": 5.943, "c": 5.486}, "sites": [["Mg", "4b", 0.2492, 0.167, 0], ["In", "2a", 0, 0.3351, 0.4989], ["Sb", "2a", 0, 0.6701, 0.9952], ["N", "2a", 0, 0.349, 0.1022], ["N", "2a", 0, 0.6779, 0.632], ["N", "4b", 0.2355, 0.8337, 0.1177]], "relaxed_in": "r²SCAN", "starting_structure": "a calculated one from the Alexandria database"}, "ground_state": {"method": "r²SCAN", "program": "our DFT code", "energy_above_hull_meV_per_atom": 7, "magnetic_order": "none"}, "notes_on_the_results": {"notes": ["Aligned by the mean electrostatic potential, HSE06's valence-band top lies 0.54 eV below r²SCAN's, and its conduction-band bottom 0.16 eV above r²SCAN's, whose gap is 1.55 eV with the supercell's settings. These values leave out spin–orbit coupling, which hardly changes the ground state's gap. Unless it is said below, a deep level stays put while those edges move, so its depth changes by that edge's shift.", "At a charge of −1, one N atom nearby moves 1.8 Å, into the empty site, and then has 1 N at 1.13 Å, while one other N atom moves 1.4 Å. At a charge of +1, one N atom nearby moves 2.5 Å, into the empty site, and then has 2 N at 1.30 to 1.39 Å, while one other N atom moves 2.3 Å towards the site, and 4 atoms have between them formed 3 N–N bonds of 1.30 to 1.40 Å. At a charge of +2, with one unpaired electron and 62% of the atoms' spin on two N and one Sb, one N atom nearby moves 2.5 Å, into the empty site, and then has 2 N at 1.31 to 1.39 Å, while one other N atom moves 2.1 Å towards the site, and 4 atoms have between them formed 3 N–N bonds of 1.31 to 1.39 Å. At a charge of +3, one N atom nearby moves 2.7 Å, into the empty site, and then has 2 N at 1.34 to 1.37 Å, while one other N atom moves 1.8 Å towards the site, and 4 atoms have between them formed 3 N–N bonds of 1.34 to 1.37 Å.", "By these energies the crystal can't form from N₂ at 1000 K and 1 bar (−1.03 eV for N), so, of the growths that its competing phases allow, the one that needs the least of that gas is taken, whether or not it is the best. These energies put the crystal 1 meV per atom above its competing phases of other formulas, which is within the functional's error, so it is taken as level with them, which narrows the chemical potentials' range or fixes them.", "The following capture's numbers are only for information, and aren't settled, since the energy of one of its two charges isn't. At a charge of −1 the defect can capture a hole from the valence-band top, which frees 1.14 eV. Its luminescence isn't settled, since with the atoms held the charge of 0 came out below its relaxed state, so these numbers are only for information. The relaxation is −0.19 eV within the cell, and −0.07 eV with the correction for its size, which would put the emission's peak at 1.21 eV. This capture is at the level (0/−1), 1.14 eV above the valence-band top and 1.11 eV below the conduction-band bottom. That isn't among the levels above, since the state at a charge of 0 misses being stable by 0.47 eV where it comes nearest. In that state, with one unpaired electron and 69% of the atoms' spin on four N and one Sb, one N atom nearby moves 2.4 Å, into the empty site, and then has 2 N at 1.25 to 1.37 Å.", "At a charge of −1 or above, the vacancy's holes can bond the anions around it in many ways. So further starting structures brought those anions together, or moved one towards the empty site. The most promising new structures, if any, were also relaxed in r²SCAN, and count where it finds them clearly lower. A still lower one isn't ruled out. That near the valence-band top, and at so high a charge, (+3/+2) may not lie in the gap at all, given the error of the correction for the cell's size.", "At a charge of 0 the search missed a lower structure, that of the next charge, so its energy and levels aren't settled. That charge may be the lowest in mid-gap, so the energy there isn't settled.", "These numbers aren't settled, and are only for information. The charges that came out stable are +3, +2, +1 and −1. With the Fermi level at the valence-band top, the formation energy came out at 5.48 eV at a charge of 0. Counted from the valence-band top, the runs put the level (+1/−1) at 1.61 eV. In mid-gap the formation energy came out at 4.52 eV.", "The size correction reaches 2.8 eV, so the energy at a charge of −3 is less sure. The level (+3/+2) lies inside r²SCAN's own valence band, and would leave the gap if it moved with that edge to HSE06's. Only the nearest neighbours are listed, so longer bonds may be left out."]}, "run_times": {"this_property": ["Our DFT code, r²SCAN single point (16 atoms, 48 k-points): 11 s on 4 vCPUs (AMD EPYC).", "Our DFT code, HSE06 single point (16 atoms, 54 k-points): 61 s on 16 vCPUs (AMD EPYC).", "Our DFT code, r²SCAN single point with band energies (16 atoms, 108 k-points, bands at 4 k-points): 18 s on 4 vCPUs (AMD EPYC).", "Our DFT code, r²SCAN DFPT Γ-point phonons, permittivity and Born charges with their ground state (16 atoms, 72 k-points, 336-point k-mesh for the density and further k-points of its own for the field's response): 2.9 min on 16 vCPUs (AMD EPYC).", "pydefect, finite-size charge corrections, 56 runs: 2 to 4 s each on 4 vCPUs, summing to 2.3 min.", "Its runs, timed or not, include those on the perfect crystal, and any on an element, but not those behind its hull of competing phases."]}}